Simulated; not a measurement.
{"formula": "C4H3N5", "space_group": "P2_1/c", "property": "band gap", "method": {"name": "HSE06, without phonons or spin–orbit coupling, but for the values that name the coupling", "program": "dft", "known_error": "In our tests on crystals of molecules or rare-gas atoms, HSE06's gap was 2 to 4.6 eV narrower than our G₀W₀'s and 3.8 narrower than one measured band gap, though 0.3 above one edge of absorption."}, "notes": ["HSE06's band edges were sought on its k-mesh, at points where the ground state's bands lie at or near their edges, and where its own levels pointed to a narrower gap. So a place that symmetry doesn't fix is usually taken from those bands, and is only rough.", "Coordinates of k are in the reciprocal axes of the conventional cell."], "values": {"band_gap_eV": 4.46, "gap_type": "indirect, but nearly direct", "valence_top_at": "zone-boundary point k = (0.5, 0.5, −0.5)", "conduction_bottom_at": "near k = (0.5, 0.24, 0)", "least_direct_gap_eV": 4.47, "least_direct_gap_at": "near k = (0.48, 0.34, 0.09)", "band_gap_with_spin_orbit_eV": 4.46}, "structure": {"cell": {"a": 6.793, "b": 5.462, "c": 13.068, "beta": 99.42}, "sites": [["C", "4e", 0.149, 0.2293, 0.4019], ["C", "4e", 0.214, 0.1306, 0.2446], ["C", "4e", 0.2329, 0.008, 0.4449], ["C", "4e", 0.3096, 0.6544, 0.8826], ["H", "4e", 0.09, 0.1414, 0.9521], ["H", "4e", 0.2386, 0.5293, 0.0265], ["H", "4e", 0.3798, 0.6726, 0.4064], ["N", "4e", 0.1385, 0.207, 0.8038], ["N", "4e", 0.2277, 0.1418, 0.1442], ["N", "4e", 0.2977, 0.5874, 0.782], ["N", "4e", 0.3184, 0.5653, 0.6234], ["N", "4e", 0.3624, 0.7079, 0.704]], "relaxed_in": "r²SCAN+rVV10", "starting_structure": "a measured one from the Crystallography Open Database"}, "ground_state": {"method": "r²SCAN+rVV10", "program": "dft", "energy_above_hull_meV_per_atom": 354, "band_gap_eV": 3.64, "magnetic_order": "none"}, "notes_on_the_results": {"notes": ["Spin–orbit coupling doesn't change the gap in r²SCAN on this structure, and so is taken not to change HSE06's.", "The remaining notes are on the crystal's structure and ground state.", "Its volume ends 7% smaller than in the measured structure from which it began. The calculation leaves out thermal and zero-point expansion."]}, "run_times": {"this_property": ["HSE06 single point with band energies (48 atoms, 12 k-points, bands at 9 k-points): 31 s on 16 vCPUs (AMD EPYC).", "r²SCAN single point, 2 runs (48 atoms): 7 s (24 k-points) and 15 s (105 k-points) on 16 vCPUs (Intel Xeon).", "r²SCAN single point with band energies, 3 runs (48 atoms, 24 k-points): from 8 s (bands at 15 k-points) to 19 s (bands at 76 k-points) on 16 vCPUs (AMD EPYC), summing to 38 s.", "r²SCAN+SOC single point with band energies (48 atoms, 24 k-points, with a search for the band edges over many further k-points): 18 s on 16 vCPUs (AMD EPYC).", "Together these used 29 vCPU-minutes.", "Of these, the runs added for a study of the band edges with spin–orbit coupling (methods run: r²SCAN, r²SCAN+SOC) used 21 vCPU-minutes.", "A calculation may also rest on runs that weren't added for it."]}}